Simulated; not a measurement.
{"formula": "Li3Au3In2", "space_group": "R3m", "property": "optical response and colour of a metal", "method": {"name": "r²SCAN", "program": "dft", "known_error": "In our tests on 21 metals, its reflectance near 633 nm missed the measured one by 4 percentage points in the median, but by 19 to 28 in copper, TiN and AuAl₂, and in an earlier test by 38 in VN."}, "notes": ["The spectrum is that of independent particles, without local fields or spin–orbit coupling. The free electrons' damping isn't calculated, but taken as 0.1 eV. The transitions between bands are smeared by 0.1 eV, and their lifetimes, which would smooth peaks and dips, are left out.", "A reflectance is a flat surface's at normal incidence, and the colour is that of its mirror reflection in daylight. They and ε are means over polarisations. The film is free-standing and has that mean ε, and the sunlight is AM1.5G. The sphere is far smaller than the wavelength, and a value for a range is a mean over photon energy.", "r²SCAN puts the filled d bands of Au too high, so any transitions from them begin too low, in a true metal by some tenths of an eV.", "The lowest plasmon is taken as the first energy at which ε₁ rises through zero with an ε₂ under 2, or under 5 if that zero is sharp. The strongest peak of energy loss can lie far higher. Over 8 eV ε₁ often grazes zero, so the plasmon can be many eV wide, and another zero could have counted. Its energy hasn't been tested against measurement."], "structure": {"cell": {"a": 4.606, "c": 22.724}, "sites": [["Li", "3a", 0, 0, 0], ["Li", "3a", 0, 0, 0.1296], ["Li", "3a", 0, 0, 0.5067], ["Au", "3a", 0, 0, 0.3842], ["Au", "3a", 0, 0, 0.6281], ["Au", "3a", 0, 0, 0.8727], ["In", "3a", 0, 0, 0.2564], ["In", "3a", 0, 0, 0.751]], "relaxed_in": "r²SCAN", "starting_structure": "a calculated one from the Alexandria database"}, "values": {"unscreened_plasma_energy_of_free_electrons_eV": 6.48, "least_unscreened_plasma_energy_over_polarisations_eV": 5.66, "polarisation_of_plasmon_and_onset": "across c", "lowest_plasmon_eV": 8.58, "interband_onset_eV": null, "reflectance_percent": {"450 nm": 65, "550 nm": 67, "633 nm": 67, "650 nm": 68}, "permittivity_at_633_nm": {"ε1": -11, "ε2": 13}, "interband_ε2": {"0.5 eV": 96, "0.75 eV": 62, "1 eV": 39, "1.25 eV": 23, "1.5 eV": 14, "2 eV": 13, "3 eV": 7.9, "5 eV": 4.8}, "plasmonic_quality_−ε1/ε2_at_633_nm": 0.79, "colour_CIELAB": {"L*": 85, "a*": -1, "b*": 1, "C*": 1}, "sunlight_absorbed_by_an_opaque_piece_percent": 24, "daylight_through_a_10_nm_film_percent": 28, "width_of_hyperbolic_range_eV": 0.0, "absorption_of_a_small_sphere_in_water_um2_per_um3": {"400 to 700 nm": 18, "700 to 1350 nm": 3.1}, "mean_interband_ε2_from_800_to_2500_nm": 44}, "ground_state": {"method": "r²SCAN", "program": "dft", "energy_above_hull_meV_per_atom": 11, "magnetic_order": "none"}, "notes_on_the_results": {"notes": ["The free electrons' plasma energy is 6.48 eV (6.8 across c and 5.7 along c). The plasmon is given for light polarised across c, where the crystal conducts best. With the transitions between bands, the lowest plasmon lies at 8.58 eV, where that polarisation's ε₁ rises through zero and ε₂, with the free electrons' part, is 1.9.", "Up to 8 eV, the mean ε₂ of the transitions between bands has local peaks of 96 at 0.5 eV and 5.0 at 5.1 eV. For light polarised across c, the ε₂ of the transitions between bands is already over 1 at 0.3 eV, the lowest energy that is looked at, so no onset is given. A clear window, in which it stays under 1 just above the plasmon, is looked for only where the plasmon lies under 5 eV.", "Between 0.5 and 5 eV, a small sphere of it in water absorbs with its most prominent peak at 4.03 eV, where its cross-section for each volume is 112 μm² per μm³ and ε is −3.4 + 3.7i for the polarisation that absorbs most. The sphere's plasmon needs ε₁ near −3.5 and a small ε₂."]}, "run_times": {"this_property": ["r²SCAN single point with independent-particle optics (8 atoms, 500 k-points, 90 bands, k·p interpolation between the k-points): 82 s on 4 vCPUs (Intel Xeon)."]}}